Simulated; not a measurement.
{"formula": "Cu2ZnSiSe4", "space_group": "Pmn2_1", "property": "core-level shift in X-ray photoemission", "of": {"line": "Cu 2p", "reference": "copper, in space group 225"}, "method": {"name": "r²SCAN without spin–orbit coupling, with a core electron taken out of one atom in a supercell of 32 atoms, and the valence electrons relaxed (ΔSCF). Our own script subtracts the reference crystal's result", "program": "VASP 6.6.1, with our DFT code and pydefect 0.10.1 for a charged supercell's images", "known_error": "In our tests on 31 lines of mostly covalent crystals with a gap and no oxygen or halogen, it missed the measured shifts by 0.3 eV on average, usually too high, and by about 0.9 in diamond, AlN and ZnS, while in ionic oxides most shifts were about 1 eV too high."}, "notes": ["The hole leaves the supercell charged. The screening part includes a correction of +0.30 eV for its periodic images, with the electrons' permittivity of 7.7 to 8.3 that our DFT code gives in r²SCAN.", "Counted from the valence band's top, as the known error's measurements of such crystals are too, a shift tells as much of that top as of the atom's charge. Counted from the Fermi level, as most spectra are, the line would lie higher by up to that top's real distance from the conduction band. The top is r²SCAN's, whose error differs between kinds of state, so a small shift between two crystals with unlike tops may be the functional's.", "A positive shift is a higher binding energy than the reference's. The initial-state part is from the level's depth in the ground state, and the screening part is positive where the hole is screened less well than in the reference. Satellites, vibrations and surfaces are left out.", "The level's depth is from the crystal's own cell, and the screening part from two runs of the supercell with the same settings, with the hole and without. There the hole's atom is a species of its own, and the others may have softer PAW files.", "The reference was calculated at its measured structure.", "The remaining notes are on the crystal's structure and ground state.", "r²SCAN puts Cu's and Ag's filled d levels too high, so such a compound's gap is typically 0.6 to 1.1 eV too narrow, and can close."], "structure": {"cell": {"a": 7.738, "b": 6.772, "c": 6.452}, "sites": [["Cu", "4b", 0.2478, 0.1732, 0], ["Zn", "2a", 0, 0.3484, 0.4899], ["Si", "2a", 0, 0.6688, 0.99], ["Se", "2a", 0, 0.3494, 0.8726], ["Se", "2a", 0, 0.6813, 0.3472], ["Se", "4b", 0.2399, 0.8369, 0.8704]], "relaxed_in": "r²SCAN", "starting_structure": "a calculated one from the Materials Project"}, "values": {"binding_energy_from_the_valence_band_top_eV": 932.47, "binding_energy_shift_eV": -0.23, "initial_state_part_eV": -1.36, "screening_part_eV": 1.12, "counted_from": "the valence band's top", "reference_counted_from": "the Fermi level"}, "ground_state": {"method": "r²SCAN", "program": "our DFT code", "energy_above_hull_meV_per_atom": 4, "magnetic_order": "none"}, "run_times": {"this_property": ["Our DFT code, r²SCAN DFPT permittivity and Born charges with their ground state (16 atoms, 96 k-points, 1,440-point k-mesh for the field's response in a reduced basis): 8.5 min on 16 vCPUs (AMD EPYC).", "pydefect, image-charge correction: 2 s on 4 vCPUs (Intel Xeon).", "Its runs, timed or not, include those on its reference."]}}